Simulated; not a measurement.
{"formula": "Na2Ca4ZrNbSi4O17F", "space_group": "P2_1", "property": "elastic stiffness", "method": {"name": "r²SCAN, from the stresses under strains of about 1% with the atoms relaxed, at 0 K", "program": "dft", "known_error": "In our tests of r²SCAN on semiconductors and insulators without moments, the bulk modulus was typically 6% from the measured one (167 crystals), and the shear modulus 4%, mostly too high (57)."}, "notes": ["The constants are the independent ones, in Voigt's notation, with x along a and y in the plane of a and b.", "The first three moduli are a polycrystal's, as Hill's means of Reuss's and Voigt's bounds, and they give the sound speeds and the Debye temperature. The hydrostatic bulk modulus is a single crystal's, in the limit of zero pressure. The minimum conductivity is Cahill's estimate of what vibrations alone would carry in the same solid fully disordered, at high temperature, and isn't the crystal's.", "An elastically stable crystal can still have unstable vibrations.", "The remaining notes are on the crystal's structure and ground state.", "In a wide-gap oxide of Ti, V, Nb, Ta, Mo or W, the gap in r²SCAN is typically 0 to 15% below the measured edge of absorption, by our tests."], "caution": "The crystal's structure or ground state is in some doubt; see the notes after the results.", "values": {"bulk_modulus_GPa": 106, "shear_modulus_GPa": 60.6, "young_modulus_GPa": 153, "poisson_ratio": 0.26, "elastically_stable": true, "elastic_constants_GPa": {"C11": 211, "C12": 56.4, "C13": 70.5, "C22": 183, "C23": 69.3, "C33": 174, "C44": 66.5, "C55": 69.8, "C66": 47.5, "C15": -7.1, "C25": 2.9, "C35": -6.0, "C46": 0.2}, "density_g_per_cm3": 3.44, "hydrostatic_bulk_modulus_GPa": 106, "bulk_modulus_bounds_GPa": [106, 107], "shear_modulus_bounds_GPa": [59.7, 61.5], "universal_anisotropy_index": 0.16, "bulk_over_shear_modulus": 1.76, "young_moduli_along_x_y_z_GPa": [177, 150, 135], "linear_compressibilities_along_x_y_z_per_TPa": [2.75, 3.36, 3.32], "longitudinal_sound_speed_km_per_s": 7.38, "transverse_sound_speed_km_per_s": 4.2, "mean_sound_speed_km_per_s": 4.67, "debye_temperature_K": 594, "minimum_lattice_thermal_conductivity_W_per_m_K": 1.6}, "structure": {"cell": {"a": 7.294, "b": 10.259, "c": 10.837, "beta": 108.96}, "sites": [["Na", "2a", 0.0524, 0, 0.3675], ["Na", "2a", 0.1874, 0.1492, 0.122], ["Ca", "2a", 0.0531, 0.3801, 0.3481], ["Ca", "2a", 0.1989, 0.7645, 0.1533], ["Ca", "2a", 0.2989, 0.262, 0.854], ["Ca", "2a", 0.4461, 0.4916, 0.6337], ["Zr", "2a", 0.4467, 0.8734, 0.658], ["Nb", "2a", 0.3037, 0.6346, 0.865], ["Si", "2a", 0.0648, 0.6943, 0.4391], ["Si", "2a", 0.135, 0.4464, 0.0721], ["Si", "2a", 0.3034, 0.956, 0.921], ["Si", "2a", 0.3756, 0.1952, 0.5665], ["O", "2a", 0.0194, 0.7193, 0.2864], ["O", "2a", 0.0641, 0.7022, 0.7777], ["O", "2a", 0.0795, 0.981, 0.9171], ["O", "2a", 0.1151, 0.3209, 0.9814], ["O", "2a", 0.1386, 0.2055, 0.524], ["O", "2a", 0.1521, 0.5524, 0.4903], ["O", "2a", 0.1816, 0.8182, 0.5256], ["O", "2a", 0.2021, 0.5794, 0.0178], ["O", "2a", 0.2716, 0.4192, 0.2219], ["O", "2a", 0.274, 0.4747, 0.7856], ["O", "2a", 0.2912, 0.9586, 0.7678], ["O", "2a", 0.3795, 0.8169, 0.9899], ["O", "2a", 0.4092, 0.3007, 0.4633], ["O", "2a", 0.4191, 0.0819, 0.9961], ["O", "2a", 0.4275, 0.0471, 0.5402], ["O", "2a", 0.4558, 0.6988, 0.7557], ["O", "2a", 0.4784, 0.2524, 0.71], ["F", "2a", 0.2432, 0.9699, 0.2396]], "relaxed_in": "r²SCAN", "starting_structure": "a calculated one from the Materials Project"}, "ground_state": {"method": "r²SCAN", "program": "dft", "energy_above_hull_meV_per_atom": 0, "magnetic_order": "none"}, "notes_on_the_results": {"notes": ["The remaining notes are on the crystal's structure and ground state.", "Learned potentials relaxed some other structures of this formula and put them higher, and DFT didn't calculate them, so one may still be lower."]}, "run_times": {"this_property": ["r²SCAN relaxation in a fixed cell for the elastic constants, 9 runs (60 atoms, 24 k-points): from 31 s (5 steps) to 3.1 min (7 steps) on 16 vCPUs, summing to 17 min."]}}